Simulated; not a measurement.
{"series": "XPS lines: H beside an impurity on one Si site of Si₀.₇₅Ge₀.₂₅ (at Si77) in a stack of HfO₂/SiO₂ on Si₀.₇₅Ge₀.₂₅(001), by the impurity", "what_changes": "the impurity. The atom with the hole differs too, as each member says", "about": "These values are gathered from the members' own records, and the series may have further members that aren't given here. A pair of members is compared in the methods that have both. The methods disagree on it if two put it in opposite orders, each by more than any stated margin, and it's otherwise too close to tell if one is within that margin. Signs are counted likewise. A percentage is null where the mean size is within the margin. Agreement between methods doesn't show that they're right.", "quantities": [{"quantity": "the change that the defect makes in an atom's Si 2p binding energy, in eV, with the defect in charge 0", "methods_and_checks": ["XPS binding energies by ΔSCF in VASP 6.6.1, with plane waves to 420 eV and PAW potentials, in the screened hybrid HSE06, the meta-GGA r²SCAN and the GGA PBEsol, each self-consistent. A binding energy is the total energy with one core electron taken from one atom, less the ground state's, with the atoms held. The valence electrons relax about the hole. The hole is spherical and has no spin, and the other core electrons are frozen, so there are no multiplets, spin–orbit splittings, satellites or widths. The structures were relaxed beforehand in our DFT code's HSE06. The runs have the one k-point (¼, ¼, ¼). The electron leaves the cell, and the hole's periodic images are removed by this study's own solution of Komsa and Pasquarello's model, with the layers' calculated optical permittivities. That leaves a lone hole at its nearest interface, with the thick layer on each side going on for ever, and with any layer of under 8.5 Å between them as it is. No layer has free carriers. The defect has the lowest form that a search found near its site, from starts that were built by rule or proposed by learned potentials. It's named as it was built, and its bonds show what it became. Only a few of the added and near atoms have a hole. Most near ones were picked for a bond to an added atom or for the largest change of their potential in our DFT code, so they aren't typical. Each charge has the spin that a search for lower electronic states found in our DFT code, and keeps it with the hole. Of the charges that stayed at the defect, those given are up to three that HSE06 has lowest as the Fermi level crosses the gap of Si₀.₇₅Ge₀.₂₅, with the one at its top, and the neutral one of a bare O vacancy. None under −4 was tried, and those over +4 only for some impurities and added protons. The defect's own images are removed by that model too, with static permittivities, and its cell is lined up with the clean stack at the far atoms. Each binding energy is calculated as a difference from the same line in a gas, and put on an absolute scale by the measured Si 2p at 107.3 eV in SiH₄ (as given in Ozaki, arXiv:1607.05544, 2016). A shift uses no measured value. The valence edge of Si₀.₇₅Ge₀.₂₅ is its bulk's, at the layer's middle in the clean stack, in each functional's own bands, and a crystal's includes spin–orbit coupling. Its distance from this cell's last filled level is our DFT code's, with r²SCAN's for PBEsol. A measurement from the Fermi level is higher by that level's height over the edge. Against measurements, this study's HSE06 values (r²SCAN's at metals) were off on average by 0.32 eV (28.4%) in 55 shifts of atoms at interfaces or defects (with the right sign in 50 of the 51 of 0.3 eV or more), 0.33 eV (12.1%) in 16 shifts between layers (with the right sign in 16 of the 16 of 0.3 eV or more) and 0.42 eV (42% of a typical shift of 1 eV) in 38 lines counted from another element's or from a metal's Fermi level. Our marks are 25% with nine right signs in ten for each of the first two groups, and 0.5 eV for the third. By those, the first misses. Without GeO₂'s values, whose miss led us to change Ge's PAW file, the first group was 0.29 eV (26.6%) off, and the first misses. 49 more measured values have no calculated one. A measured peak's assignment to a bonding is itself often inferred, and some were measured on another shell, as Ga's and Ge's 3d. Of the shifts in the first two groups, Si's 36 were 0.20 eV (10.8%) off. As a test of the frozen core, HSE06's shifts between gas molecules were set against all-electron ΔSCF in PySCF: Si 2p was, on average over 5 shifts, 0.26 eV (12%) too large. Each value is one atom's, in one small model, and atoms of one bonding differ by a few tenths of an eV in a glass. The core is frozen but for the hole."], "members": [{"member": "C in place of Si, with H (built at Si77), 3.1 Å into the Si₀.₇₅Ge₀.₂₅ from interface 1: Si63, 4.0 Å from the defect's centre, with bonds to three Si and one Ge", "HSE06": -0.08, "r²SCAN": -0.08, "PBEsol": -0.11}, {"member": "N in place of Si, with H (built at Si77), 3.2 Å into the Si₀.₇₅Ge₀.₂₅ from interface 1: Si66, bonded to the added H, with bonds to three Si and one H", "HSE06": -0.34, "r²SCAN": -0.31, "PBEsol": -0.33}, {"member": "N in place of Si, with H (built at Si77), 3.2 Å into the Si₀.₇₅Ge₀.₂₅ from interface 1: Si85, bonded to the added N, with bonds to two Si, one Ge and one N", "HSE06": 1.03, "r²SCAN": 1.02, "PBEsol": 0.92}, {"member": "P in place of Si, with H (built at Si77), 1.9 Å into the Si₀.₇₅Ge₀.₂₅ from interface 1: Si69, bonded to the added P, with bonds to two Si, one Ge and one P", "HSE06": 0.56, "r²SCAN": 0.54, "PBEsol": 0.48}, {"member": "P in place of Si, with H (built at Si77), 1.9 Å into the Si₀.₇₅Ge₀.₂₅ from interface 1: Si85, bonded to the added H and P, with bonds to two Si, one H and one P", "HSE06": 0.39, "r²SCAN": 0.35, "PBEsol": 0.27}], "agreement": {"margin": 0.1, "all methods": {"on_each_member's_sign": {"agree": 4, "disagree": 0, "too_close_to_tell": 1}, "on_each_pair's_order": {"agree": 10, "disagree": 0}}, "r²SCAN against HSE06": {"on_each_member's_sign": {"agree": 4, "disagree": 0, "too_close_to_tell": 1}, "on_each_pair's_order": {"agree": 10, "disagree": 0}, "mean_difference": -0.008, "mean_absolute_difference_as_percent_of_the_mean_size": 4.2, "mean_absolute_difference_in_changes_between_members_as_percent_of_their_mean_size": 4.7}, "PBEsol against HSE06": {"on_each_member's_sign": {"agree": 4, "disagree": 0, "too_close_to_tell": 1}, "on_each_pair's_order": {"agree": 10, "disagree": 0}, "mean_difference": -0.066, "mean_absolute_difference_as_percent_of_the_mean_size": 14.6, "mean_absolute_difference_in_changes_between_members_as_percent_of_their_mean_size": 10.1}}}]}